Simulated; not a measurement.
{"formula": "CsAg2Sc3Se6", "space_group": "C2/m", "property": "spin–orbit splittings at the band edges", "method": {"name": "r²SCAN with spin–orbit coupling", "program": "dft", "known_error": "In our tests on 11 semiconductors with no atom heavier than tellurium, r²SCAN's split-off energies were typically 5% under the measured ones (in Carrier and Wei, arXiv:cond-mat/0403409), while its gaps are usually too narrow, and its spin splittings have had only one test against measurement (Sakano et al., arXiv:1205.3005)."}, "notes": ["The bands, and so the gap, were made self-consistent with spin–orbit coupling, with no atom moved.", "The crystal has an inversion, which with time reversal keeps every level twofold, so no band's spins are split.", "Coordinates of k are in the reciprocal axes of the conventional cell.", "The remaining notes are on the crystal's structure and ground state.", "r²SCAN+rVV10 puts Cu's and Ag's filled d levels too high, so such a compound's gap is typically 0.6 to 1.1 eV too narrow, and can close."], "caution": "Some of these results are doubtful; see the notes after them.", "values": {"r²SCAN_gap_without_the_coupling_eV": 1.31, "r²SCAN_gap_with_the_coupling_eV": 1.2, "valence_top_at": "Γ", "conduction_bottom_at": "zone-boundary point k = (0.5, 0.5, 0)", "valence_spin_splitting_meV": 0, "valence_spin_splitting_coefficient_α_eV_Å": 0, "conduction_spin_splitting_meV": 0, "conduction_spin_splitting_coefficient_α_eV_Å": 0}, "structure": {"cell": {"a": 16.432, "b": 3.926, "c": 10.2, "beta": 110.6}, "sites": [["Cs", "2a", 0, 0, 0], ["Ag", "4i", 0.3033, 0, 0.0821], ["Sc", "2c", 0, 0, 0.5], ["Sc", "4i", 0.285, 0, 0.3627], ["Se", "4i", 0.1479, 0, 0.448], ["Se", "4i", 0.2973, 0, 0.8253], ["Se", "4i", 0.4378, 0, 0.3092]], "relaxed_in": "r²SCAN+rVV10", "starting_structure": "a calculated one, made by putting other elements into a structure from the Materials Project or the Crystallography Open Database and relaxing it with the learned potential PET-OMat"}, "ground_state": {"method": "r²SCAN+rVV10", "program": "dft", "energy_above_hull_meV_per_atom": 21, "magnetic_order": "none"}, "notes_on_the_results": {"notes": ["Without the coupling, the valence edge at Γ has three levels within 377 meV. With it, the second pair of levels there lies 197 meV lower than the first, and the third 567 meV lower. The closest fit to one threefold level has a split-off energy of 346 meV. That doesn't count as a value, since levels so far apart may be unrelated, and fit by chance.", "Without the coupling, the conduction edge isn't a threefold level that lies clear of the other bands, so it gets no split-off energy."]}, "run_times": {"this_property": ["r²SCAN single point, 2 runs (12 atoms): 14 s (36 k-points) and 24 s (120 k-points) on 4 vCPUs (Intel Xeon).", "r²SCAN single point with band energies, 2 runs (12 atoms, 36 k-points): 7 s (bands at 52 k-points) and 22 s (bands at 82 k-points) on 16 vCPUs.", "r²SCAN+SOC single point with band energies (12 atoms, 36 k-points, with a search for the band edges over many further k-points): 22 s on 16 vCPUs (AMD EPYC).", "Together these used 16 vCPU-minutes."]}}